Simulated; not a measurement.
{"material": "amorphous As₂₆Ge₂₁Te₄₃Se₁₀", "family": "infrared chalcogenide glasses", "design": {"base": "Te", "second": "Ge", "second_percent": 21, "third": "As", "third_percent": 26, "fourth": "Se", "fourth_percent": 10}, "nominal_atomic_percent": {"As": 26.0, "Ge": 21.0, "Se": 10.0, "Te": 43.0}, "method": "One cell of this glass, which learned potentials quenched from the melt and DFT then relaxed. One cell's values scatter about the glass's. The melts were cooled under a load, which was chosen to bring six trial glasses near their measured densities. So fast a quench leaves more disorder than a real glass has, and the composition may really crystallise or unmix. The cells were relaxed in r²SCAN+rVV10 at one k-point, without spin, first by VASP and then more tightly by our DFT code, which moved this cell's atoms by up to 0.17 Å. The density, the neighbours, the spectrum and HSE06's levels are our DFT code's, of the cells as it left them. The moduli, the formation energy and any dielectric constant are VASP's, of the cells as VASP had left them. A cell counts as relaxed if no force is over 0.15 eV/Å. A learned potential proposes how the ions follow a strain or a field, and directions in which it slides are pinned. That can leave one cell's modulus a fifth too high. The moduli are Voigt's averages, an upper bound. Neighbours are counted within 0.4 Å of the sum of their covalent radii but not across four-membered rings, and their means are over the atoms. The mean bond length averages each kind of bond's median. The formation energy is from the elements' crystals and molecules, whose runs had their own cutoff and k-meshes, with no correction. The electrons' responses are plain r²SCAN's. The spectrum is our DFT code's, of independent electrons on a 2×2×2 mesh, with the empty bands raised by HSE06's shift. Tauc's line is fitted where α is 100,000 to 400,000 per cm. The index is at 1550 nm, from that spectrum alone. The index leaves out the defects' absorption, below the Tauc gap or under 0.25 eV in r²SCAN. From that cut up to the foot of the range of Tauc's fit, or to 0.2 eV above the cut if that is higher, ε₂ is capped by a curve of Tauc's form, (1 − cut/E)², which is scaled to meet the spectrum there, so that ε₂ falls to zero with no step. That shape is a choice. The cut, and the share of ε₂ that the cap keeps, are the whole glass's. A nearly gapless cell's index can be a fifth from the others'. In plain r²SCAN this cell's gap is 0.29 eV at Γ, but 0.09 eV on the spectrum's mesh, so a gap at Γ overstates its band gap.", "check_against_measurements": {"summary": "Against measurements on chalcogenide films and glasses, this method's mean error, and its root-mean-square error in a change, were: density 3% low and 4% (32 cases, and 1 with no value); Young's modulus 14% low and 20% (32 cases); index 7% high and 11% (18 cases); dielectric constant κ 4% high and 24% (8 cases, and 2 with no value); Tauc gap 22% low and 29% (27 cases). Over amorphous materials of all sorts, they were 1% high and 2% for 50 bond lengths, and 1% high and 13% for 53 coordination numbers. Between like materials the Tauc gap did no better than predicting no change. There were too few cases to judge dielectric constant κ. No formation energy or thermal conductivity was compared. The check didn't have the cap on the spectrum, or our DFT code's relaxation, spectra and levels, so the errors with those are untested.", "properties": {"density": {"bar": "met", "least_change_taken_as_resolved": "10%"}, "Young's modulus": {"bar": "missed, with an error in a change of 20%, against a bar of 13% and 44% for predicting no change", "least_change_taken_as_resolved": "22%"}, "refractive index": {"bar": "missed, with an error in a change of 11%, against a bar of 3.5% and 22% for predicting no change", "least_change_taken_as_resolved": "13%"}, "mean bond length": {"bar": "missed, with an error in a change of 2.7% among films, against a bar of 2% and 22% for predicting no change", "least_change_taken_as_resolved": "4%"}, "mean coordination number": {"bar": "missed, with an error in a change of 13% (15% among films), against a bar of 10% and 69% for predicting no change", "least_change_taken_as_resolved": "17%"}}, "failed": {"Tauc gap, between like materials": "an error in a change of 29%, against a bar of 9% and 24% for predicting no change"}}, "atoms_in_the_cell": {"As": 26, "Ge": 21, "Se": 10, "Te": 43}, "density_g_per_cm3": 5.205, "youngs_modulus_gpa": null, "mean_coordination": 2.72, "mean_bond_length_angstrom": 2.591, "formation_energy_ev_per_atom": 0.046, "refractive_index": 3.929, "tauc_gap_ev": 0.817, "bulk_modulus_gpa": null, "shear_modulus_gpa": null, "hse06_gap_between_levels_at_gamma_ev": 0.427, "failures": ["It gave no response to a field. As VASP had left it, its gap in r²SCAN is under 0.25 eV, which is too narrow for a finite field."], "structure_from_the_learned_potential": {"cubic_cell_side_angstrom": 14.597, "positions_angstrom": {"As": [[11.704, 1.587, 4.336], [0.704, 9.908, 3.869], [12.806, 8.948, 12.614], [1.619, 13.733, 13.756], [4.459, 8.045, 1.977], [1.549, 1.357, 8.363], [13.021, 6.666, 13.564], [0.476, 13.721, 8.326], [1.935, 14.454, 11.408], [2.587, 6.726, 3.041], [13.346, 4.409, 1.978], [10.094, 11.998, 8.108], [9.459, 9.568, 7.811], [13.976, 2.472, 8.074], [4.011, 1.894, 3.058], [4.765, 4.185, 8.343], [13.7, 1.122, 2.943], [6.052, 0.432, 2.865], [11.481, 1.62, 0.254], [10.305, 9.103, 12.918], [0.856, 7.819, 1.663], [10.676, 9.024, 0.809], [7.851, 1.971, 3.642], [12.333, 11.653, 7.042], [14.229, 13.989, 10.655], [4.047, 13.38, 14.298]], "Ge": [[14.548, 13.801, 4.336], [14.457, 10.852, 9.34], [13.614, 3.296, 12.297], [3.004, 12.313, 10.774], [2.517, 10.973, 2.503], [3.405, 2.617, 0.52], [8.14, 5.487, 8.932], [9.728, 0.296, 3.441], [6.141, 0.585, 6.874], [9.147, 0.934, 0.063], [8.741, 8.476, 3.962], [4.535, 2.448, 6.538], [4.949, 4.994, 12.105], [11.399, 11.743, 4.732], [13.243, 5.525, 6.154], [10.643, 14.217, 11.524], [7.468, 6.479, 0.361], [6.539, 7.418, 9.164], [2.284, 6.332, 9.897], [13.349, 1.712, 10.362], [1.166, 11.277, 13.585]], "Se": [[9.35, 13.643, 1.466], [9.776, 6.819, 12.489], [11.075, 9.518, 4.072], [2.887, 10.182, 0.24], [1.947, 8.101, 4.877], [1.589, 10.369, 11.326], [11.028, 1.389, 9.98], [0.005, 4.774, 8.189], [12.88, 12.529, 3.05], [9.399, 13.059, 4.963]], "Te": [[4.817, 10.196, 3.457], [8.462, 1.659, 6.83], [12.954, 8.627, 9.455], [7.679, 2.809, 1.104], [5.623, 13.499, 4.969], [9.969, 6.623, 1.431], [13.039, 8.141, 6.723], [10.969, 4.459, 7.318], [7.889, 9.505, 9.926], [5.104, 12.093, 12.232], [11.065, 3.896, 3.261], [12.831, 14.216, 6.975], [13.464, 10.519, 14.589], [7.554, 2.927, 9.414], [1.0, 6.51, 14.006], [4.691, 7.48, 11.081], [6.48, 6.706, 2.905], [8.447, 10.2, 1.684], [2.283, 1.32, 5.892], [3.224, 3.695, 10.491], [6.929, 9.076, 14.296], [11.006, 11.793, 10.567], [5.02, 3.896, 4.436], [12.43, 14.242, 13.436], [3.992, 12.01, 8.4], [7.562, 10.052, 6.024], [13.324, 6.859, 2.887], [5.862, 14.106, 9.207], [7.33, 4.11, 12.099], [2.12, 13.513, 2.497], [0.824, 2.359, 13.976], [8.237, 0.04, 12.416], [0.378, 3.276, 3.734], [4.252, 5.083, 0.037], [3.146, 6.055, 7.302], [1.862, 9.789, 7.854], [1.4, 11.673, 5.787], [10.477, 5.945, 10.015], [13.783, 5.661, 11.215], [4.866, 1.153, 13.48], [11.242, 3.673, 13.318], [8.683, 5.779, 6.379], [5.458, 7.874, 6.804]]}}, "structure_relaxed_by_dft": {"cubic_cell_side_angstrom": 14.597, "positions_angstrom": {"As": [[11.407, 1.427, 4.313], [0.527, 10.027, 3.99], [12.785, 9.055, 12.523], [1.598, 13.698, 13.752], [4.182, 7.931, 2.044], [1.714, 1.242, 8.382], [12.948, 6.775, 13.519], [0.459, 13.718, 8.337], [2.008, 14.439, 11.457], [2.277, 6.708, 3.293], [13.071, 4.348, 2.297], [10.083, 11.999, 8.109], [9.546, 9.534, 7.87], [14.247, 2.561, 8.299], [3.835, 1.797, 2.858], [5.06, 4.235, 8.108], [13.569, 1.218, 3.09], [5.856, 0.274, 2.654], [11.429, 1.561, 0.327], [10.312, 9.104, 12.87], [0.439, 7.857, 2.12], [10.695, 8.531, 0.719], [7.6, 1.83, 3.446], [12.307, 11.745, 6.991], [14.306, 13.919, 10.693], [3.972, 13.304, 14.392]], "Ge": [[14.418, 13.891, 4.468], [14.373, 10.916, 9.396], [13.963, 3.201, 12.587], [3.056, 12.299, 10.83], [2.369, 10.95, 2.558], [3.419, 2.57, 0.403], [8.355, 5.472, 8.865], [9.492, 0.163, 3.285], [6.213, 0.607, 6.757], [9.079, 0.964, 14.542], [8.929, 8.359, 4.024], [4.641, 2.478, 6.366], [5.259, 4.906, 11.959], [11.298, 11.84, 4.714], [13.486, 6.148, 5.991], [10.724, 14.309, 11.446], [7.049, 6.52, 0.258], [6.742, 7.407, 9.218], [2.294, 5.82, 9.812], [13.652, 1.704, 10.576], [1.067, 11.29, 13.593]], "Se": [[9.18, 13.588, 1.239], [9.99, 6.819, 12.208], [11.166, 9.652, 3.834], [2.804, 10.26, 0.283], [1.768, 8.198, 5.093], [1.563, 10.392, 11.359], [11.328, 1.536, 10.042], [0.543, 4.758, 8.252], [12.797, 12.679, 3.097], [9.163, 12.91, 4.787]], "Te": [[4.652, 10.084, 3.458], [8.618, 1.544, 6.899], [12.915, 8.66, 9.422], [7.566, 2.813, 0.99], [5.555, 13.504, 4.889], [9.645, 6.182, 1.014], [12.617, 8.661, 6.633], [11.3, 4.651, 6.853], [7.904, 9.605, 9.938], [5.094, 12.029, 12.369], [10.663, 3.688, 3.202], [12.847, 14.374, 7.007], [13.412, 10.482, 0.019], [7.877, 2.878, 9.395], [0.79, 6.734, 14.423], [4.943, 7.397, 11.146], [6.346, 6.766, 2.902], [8.706, 10.026, 1.703], [2.323, 1.333, 5.888], [3.733, 3.429, 10.294], [6.98, 9.157, 14.32], [11.054, 11.857, 10.542], [4.903, 3.867, 4.134], [12.362, 14.207, 13.46], [4.035, 12.021, 8.451], [7.758, 9.994, 5.938], [12.822, 6.779, 3.273], [5.847, 14.175, 9.124], [7.68, 4.249, 12.119], [2.045, 13.511, 2.718], [0.728, 2.482, 0.23], [8.293, 0.161, 12.205], [0.001, 3.386, 4.194], [3.947, 5.026, 14.231], [3.385, 6.078, 7.206], [1.748, 9.924, 7.873], [1.55, 11.826, 5.786], [10.752, 5.987, 9.75], [14.096, 5.566, 11.445], [4.764, 1.025, 13.385], [11.526, 3.659, 13.428], [8.805, 5.802, 6.278], [5.658, 7.836, 6.814]]}}, "structure_as_vasp_had_left_it": {"cubic_cell_side_angstrom": 14.599, "positions_angstrom": {"As": [[11.414, 1.419, 4.32], [0.531, 10.012, 3.953], [12.796, 9.052, 12.531], [1.603, 13.71, 13.736], [4.225, 7.956, 2.049], [1.692, 1.265, 8.366], [12.972, 6.769, 13.517], [0.463, 13.723, 8.328], [2.01, 14.439, 11.432], [2.323, 6.701, 3.272], [13.066, 4.333, 2.286], [10.089, 11.98, 8.124], [9.556, 9.511, 7.895], [14.21, 2.566, 8.268], [3.837, 1.801, 2.868], [5.021, 4.232, 8.143], [13.574, 1.213, 3.085], [5.864, 0.29, 2.642], [11.419, 1.561, 0.319], [10.32, 9.112, 12.902], [0.492, 7.84, 2.075], [10.738, 8.527, 0.744], [7.609, 1.844, 3.449], [12.317, 11.728, 7.001], [14.303, 13.911, 10.682], [3.981, 13.326, 14.377]], "Ge": [[14.418, 13.881, 4.465], [14.378, 10.903, 9.397], [13.938, 3.189, 12.575], [3.057, 12.291, 10.816], [2.391, 10.952, 2.552], [3.407, 2.581, 0.408], [8.327, 5.463, 8.896], [9.493, 0.159, 3.284], [6.205, 0.593, 6.758], [9.069, 0.961, 14.543], [8.943, 8.335, 4.045], [4.631, 2.471, 6.383], [5.192, 4.946, 11.974], [11.304, 11.832, 4.724], [13.483, 6.107, 6.011], [10.712, 14.296, 11.454], [7.074, 6.616, 0.232], [6.72, 7.412, 9.228], [2.248, 5.924, 9.75], [13.633, 1.695, 10.557], [1.09, 11.291, 13.593]], "Se": [[9.16, 13.582, 1.238], [9.977, 6.834, 12.236], [11.193, 9.629, 3.873], [2.842, 10.269, 0.275], [1.768, 8.181, 5.068], [1.571, 10.379, 11.36], [11.306, 1.51, 10.029], [0.5, 4.773, 8.199], [12.781, 12.682, 3.089], [9.167, 12.905, 4.794]], "Te": [[4.67, 10.102, 3.487], [8.611, 1.53, 6.901], [12.93, 8.637, 9.451], [7.57, 2.824, 0.988], [5.542, 13.508, 4.871], [9.66, 6.186, 1.026], [12.642, 8.641, 6.652], [11.271, 4.635, 6.911], [7.895, 9.607, 9.953], [5.105, 12.043, 12.352], [10.671, 3.712, 3.267], [12.845, 14.366, 7.0], [13.441, 10.478, 0.028], [7.837, 2.862, 9.397], [0.833, 6.72, 14.37], [4.891, 7.437, 11.141], [6.389, 6.769, 2.888], [8.782, 10.052, 1.766], [2.32, 1.31, 5.871], [3.611, 3.499, 10.325], [7.031, 9.273, 14.363], [11.059, 11.839, 10.561], [4.914, 3.869, 4.152], [12.358, 14.204, 13.468], [4.038, 11.986, 8.438], [7.773, 9.987, 5.957], [12.867, 6.775, 3.246], [5.839, 14.156, 9.123], [7.622, 4.284, 12.087], [2.041, 13.514, 2.686], [0.709, 2.49, 0.221], [8.276, 0.162, 12.204], [0.017, 3.381, 4.181], [4.067, 5.039, 14.353], [3.386, 6.071, 7.158], [1.753, 9.892, 7.868], [1.527, 11.799, 5.781], [10.737, 5.972, 9.765], [14.105, 5.55, 11.43], [4.756, 1.055, 13.37], [11.496, 3.657, 13.409], [8.775, 5.793, 6.298], [5.683, 7.821, 6.792]]}}, "notes_on_the_results": {"why_null": "Values of youngs_modulus_gpa, bulk_modulus_gpa and shear_modulus_gpa that aren't known to be sound are left out."}, "run_times": ["melt and quench on a learned NEP in LAMMPS, and an anneal on PET-MAD-S 1.6, 6 runs (100 atoms): 821 to 1,142 s each on 4 vCPUs (AMD EPYC).", "r²SCAN+rVV10 relaxation in our DFT code, 6 runs (100 atoms): 83 to 187 s each on 8 vCPUs (AMD EPYC, Intel Xeon).", "r²SCAN optical spectrum and HSE06 levels in our DFT code, 6 runs (100 atoms): 128 to 213 s each on 16 vCPUs (AMD EPYC, Intel Xeon)."]}